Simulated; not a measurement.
{"formula": "CaFe2O(BO3)2", "space_group": "R32", "property": "band gap and magnetic moments under pressure", "method": {"name": "r²SCAN+U (U = 2.5 eV on Fe), from cells of slightly less and more volume with the shape and atoms relaxed, at 0 K", "program": "dft", "known_error": "In our tests of r²SCAN on nine mostly stiff crystals without moments, the gap's dE/d ln V was on average 1.0 eV from the measured one and its dE/dP 7 meV per GPa, though a soft crystal's error per GPa can be many times that, and those tests say nothing of a magnet's slopes."}, "notes": ["The remaining notes are on the crystal's structure and ground state.", "In our tests on oxides, the gap in r²SCAN with a U missed measured ones by 0.5 eV on average, and was about as often too wide as too narrow.", "r²SCAN+U can choose the wrong magnetic order, or give one to a crystal that really has none."], "structure": {"cell": {"a": 4.927, "c": 24.367}, "sites": [["Ca", "3a", 0, 0, 0], ["Fe", "6c", 0, 0, 0.4271], ["B", "6c", 0, 0, 0.2702], ["O", "3b", 0, 0, 0.5], ["O", "18f", 0.0145, 0.7289, 0.2716]], "relaxed_in": "r²SCAN+U (U = 2.5 eV on Fe)", "starting_structure": "a calculated one from the Alexandria database"}, "values": {"gap_slope_with_pressure_meV_per_GPa": null, "gap_slope_with_log_volume_eV": null, "least_direct_gap_slope_with_log_volume_eV": null, "log_moment_slope_with_log_volume": null, "hydrostatic_bulk_modulus_GPa": null}, "ground_state": {"method": "r²SCAN+U", "program": "dft", "energy_above_hull_meV_per_atom": 73, "band_gap_eV": 3.34, "magnetic_order": "antiferromagnetic"}, "notes_on_the_results": {"notes": ["Under pressure the structure rearranges, with atoms moving by up to 0.21 Å, so the numbers that follow may be far off, and don't count as results. With 2% less and more volume (steps of 0.02 in ln V), and the shape and atoms relaxed, in the same magnetic order, the pressure changes by +1.00 and −1.79 GPa, which is a bulk modulus of 69.6 GPa. Each 1% of volume changes a by 0.28% and c by 0.45%. The r²SCAN+U gap changes by −27 meV when squeezed and by −29 meV when stretched. Those make no single slope. The squeezed side alone gives a dE/d ln V of 1.35 eV and the stretched side −1.46, and neither counts as a result. The least direct gap changes by −12 meV when squeezed and by −28 meV when stretched. Those make no single slope. The squeezed side alone gives a dE/d ln V of 0.61 eV and the stretched side −1.40, and neither counts as a result. The integral of the spin density's size, which is 0.78 μB per atom, changes by −0.02% when squeezed and by +0.13% when stretched, so d ln m/d ln V is 0.04."]}, "run_times": {"this_property": ["r²SCAN+U relaxation in a fixed cell, 9 runs (24 atoms, 128 k-points, spin-polarised): from 49 s (2 steps) to 2.4 min (7 steps) on 16 vCPUs (AMD EPYC), summing to 13 min.", "r²SCAN+U single point with band energies, 3 runs (24 atoms, 128 k-points, spin-polarised): from 34 s (bands at 37 k-points) to 55 s (bands at 50 k-points) on 16 vCPUs (AMD EPYC), summing to 2.2 min.", "Together these used 4.2 vCPU-hours."]}}